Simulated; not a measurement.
{"formula": "KRh2O4", "space_group": "Pm", "property": "relaxed structure and formation energy", "method": {"name": "r²SCAN", "program": "dft", "known_error": "On oxides and halides in our tests, it missed measured formation enthalpies by 0.07 eV per atom and volumes by 1% on average. Its competing phases and elements may have used any of our builds. Put on one zero, their energies agreed within 0.13 meV per atom in nine of ten, but about one magnetic run in fifty ended in another state."}, "notes": ["A learned potential took the relaxation's first steps, and DFT finished it. No distortion of lower symmetry was looked for, except any that an order of spins or orbitals brings, so the crystal may be unstable against one.", "The hull is built from a list of measured and predicted phases of these elements, in the same method. Most of those were relaxed by a learned potential and then loosely by DFT, which in a few left the potential's cell as it was.", "In our tests the cohesive energies of 22 transition metals missed by 0.4 eV per atom on average, and a compound carries its elements' errors in proportion.", "The states at the Fermi level are averaged over about 0.1 eV.", "A label such as Rh1 counts that element's sites, in the structure's order.", "The formation energy is relative to bcc K, fcc Rh and O₂ molecules.", "Without a U, r²SCAN can turn an insulating oxide or halide with moments into a metal.", "r²SCAN can give a metal moments that are too large, or that the real one lacks, and can choose the wrong order."], "caution": "Some of these results are doubtful; see the notes after them.", "values": {"formation_energy_eV_per_atom": -1.163, "energy_above_hull_meV_per_atom": 30, "cohesive_energy_eV_per_atom": 4.46, "band_gap_eV": 0.0, "states_at_fermi_level_per_eV_per_atom": 0.45, "unenhanced_sommerfeld_coefficient_mJ_per_K2_per_mol_of_atoms": 1.05, "density_g_per_cm3": 5.1, "volume_Å3_per_atom": 14.36, "magnetic_order": "ferrimagnetic", "kind_of_order_is_decided_in_this_method": false, "net_moment_μB_per_formula_unit": 0.0, "dimensions_of_bonding": 3, "is_polar": true, "nearest_neighbours_Å": {"Rh–O": 2.0, "K–O": 2.69}, "neighbours": {"K": "6 O at 2.69 to 2.82 Å [distorted KO₆ trigonal prism]", "Rh1 and Rh2": "6 O at 2.00 to 2.04 Å [RhO₆ octahedron, angles 80 to 100°]", "O1 and O2": "3 Rh at 2.00 to 2.02 Å and 1 K at 2.70 to 2.82 Å", "O3 and O4": "3 Rh at 2.03 to 2.04 Å and 2 K at 2.69 to 2.76 Å"}, "shortest_distances_of_other_pairs_Å": {"Rh–Rh": 3.05, "K–K": 3.1, "K–Rh": 3.16}, "lowest_mixture_of_other_formulas": [{"formula": "K2Rh3O6", "space_group": "C2/m", "share_of_atoms": 0.629, "formation_energy_eV_per_atom": -1.238, "structure_is_from": "Alexandria"}, {"formula": "KRh4O8", "space_group": "I4/m", "share_of_atoms": 0.371, "formation_energy_eV_per_atom": -1.118, "structure_is_from": "Alexandria"}], "energy_above_that_mixture_meV_per_atom": 30}, "structure": {"cell": {"a": 5.275, "b": 3.105, "c": 6.41, "beta": 106.73}, "sites": [["K", "1a", 0, 0, 0], ["Rh", "1a", 0.1655, 0, 0.514], ["Rh", "1b", 0.6641, 0.5, 0.5038], ["O", "1a", 0.5553, 0, 0.6604], ["O", "1a", 0.7787, 0, 0.3509], ["O", "1b", 0.0552, 0.5, 0.6732], ["O", "1b", 0.2692, 0.5, 0.3501]], "relaxed_in": "r²SCAN", "before_relaxation": {"source": "a calculated one, made by putting other elements into a structure from the Materials Project or the Crystallography Open Database and relaxing it with the learned potential PET-OMat", "space_group": "Pm", "cell": {"a": 5.304, "b": 3.149, "c": 6.449, "beta": 105.5}, "sites": [["K", "1a", 0, 0, 0], ["Rh", "1a", 0.1794, 0, 0.5137], ["Rh", "1b", 0.6765, 0.5, 0.5037], ["O", "1a", 0.5666, 0, 0.6604], ["O", "1a", 0.7948, 0, 0.3528], ["O", "1b", 0.0641, 0.5, 0.6707], ["O", "1b", 0.286, 0.5, 0.3502]]}}, "notes_on_the_results": {"notes": ["Through its 6 O, each Rh shares edges with 6 Rh. That count leaves out K.", "Another structure of this formula, one built by analogy with a form of NaFe₂O₄, in space group Pmmn, lies 29 meV per atom below the crystal. That structure has a formation energy of −1.192 eV per atom and 14.4 Å³ per atom, and is listed with 28 atoms in its primitive cell. On its own mesh of k-points, that structure's gap is zero in r²SCAN.", "The magnetic order is undecided, since the lowest states are too close to rank with confidence."]}, "run_times": {"relaxation_and_ground_state": ["r²SCAN single point, 14 runs: from 7 s (7 atoms, 180 k-points, light settings) to 2.1 min (7 atoms, 840 k-points, spin-polarised) on 4 vCPUs, summing to 7.1 min.", "r²SCAN relaxation, 2 runs (7 atoms, 360 k-points, spin-polarised, 6 steps): 85 to 92 s each on 4 vCPUs (Intel Xeon 6975P-C).", "r²SCAN single point with band energies (7 atoms, 840 k-points, bands at 598 k-points, spin-polarised): 2.3 min on 4 vCPUs (Intel Xeon Platinum 8375C).", "Together these used 49 vCPU-minutes."]}}